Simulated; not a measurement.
{"formula": "VIrGe", "space_group": "F-43m", "property": "lattice thermal conductivity", "of": {"temperature_K": 600}, "method": {"name": "the phonons' Boltzmann equation with three-phonon, four-phonon and isotope scattering, and wave-like tunnelling between branches, on forces from r²SCAN", "program": "The DFT code, phono3py 4.13 and FourPhonon 1.3, with our own scripts for the force constants", "known_error": "In our test of r²SCAN near 300 K on 44 crystals that are bonded in three dimensions, it lay typically 13% above single crystals' measured values and 50% above polycrystals', and one in ten was off by a factor of 2."}, "notes": ["The conductivity is a mean over directions, for the perfect lattice as it is at 0 K, whether or not that survives to this temperature.", "The force constants were fitted to the forces in 78 randomly displaced supercells, with Born charges found by perturbation theory with r²SCAN.", "The strongest bonds set the cubic forces' share, which says little of a loosely held atom.", "The carriers' medians are weighted by the heat that each mode carries, and that of the free path needn't be the product of the other two. These medians follow whichever modes still carry the heat, so more scattering can raise them.", "Branches are counted from the lowest at each wavevector.", "The phonons' mesh has 4,913 wavevectors, and a listed mode's share of the heat is that of all its equivalent wavevectors together. The modes nearest Γ also stand for the longer waves that the mesh misses, so their shares, and those of the lowest frequencies, depend on the mesh.", "Tunnelling between branches is in the conductivity, and is left out of the shares of the heat and of the medians.", "The grains' walls are taken to scatter every phonon.", "The crystal is taken as perfectly ordered, and any mixing of its elements on one kind of site, as in a solid solution, would usually lower the conductivity, and greatly if their masses differ widely.", "Wavevectors q are in the reciprocal axes of the conventional cell.", "The values leave out spin–orbit coupling.", "The remaining notes are on the crystal's structure and ground state.", "In an intermetallic compound, boride, carbide or silicide of a transition metal, the gap in r²SCAN can be too wide as well as too narrow."], "structure": {"cell": {"a": 5.797}, "sites": [["V", "4a", 0, 0, 0], ["Ir", "4c", 0.25, 0.25, 0.25], ["Ge", "4b", 0.5, 0.5, 0.5]], "relaxed_in": "r²SCAN", "starting_structure": "a calculated one from the Alexandria database"}, "values": {"conductivity_W_per_m_K": 16, "isotopically_pure_conductivity_W_per_m_K": 16, "conductivity_in_100_nm_grains_W_per_m_K": 9.1, "frequency_below_which_heat_is_carried_in_100_nm_grains_cm-1": {"50%": 92, "90%": 195}, "percent_of_heat_by_the_lowest_three_branches_in_100_nm_grains": 88, "lattice_thermal_diffusivity_mm2_per_s": 6.3, "isochoric_heat_capacity_MJ_per_m3_K": 2.5, "heat_carriers": {"median_free_path_nm": 46, "median_speed_km_per_s": 2.5, "median_lifetime_ps": 17, "percent_of_heat_capacity_that_carries_half_the_heat": 2.0}, "frequency_below_which_heat_is_carried_cm-1": {"50%": 73, "90%": 155}, "percent_of_heat_by_frequency_cm-1": {"0 to 25": 11, "25 to 50": 21, "50 to 75": 19, "75 to 100": 20, "100 to 125": 11, "125 to 150": 7, "150 to 175": 4, "175 to 200": 1, "200 to 225": 1, "over 225": 4}, "percent_of_heat_by_branch": {"1": 27, "2": 29, "3": 37, "4": 2, "5": 0, "6": 1, "7 to 9": 4}, "modes_that_carry_the_most_heat": [{"branch": 3, "at": "q = (1/17, 1/17, 1/17)", "equivalent_wavevectors": 8, "frequency_cm-1": 32, "speed_km_per_s": 5.4, "lifetime_ps": 110, "percent_of_heat": 5.1}, {"branch": 2, "at": "q = (1/17, 1/17, 1/17)", "equivalent_wavevectors": 8, "frequency_cm-1": 14, "speed_km_per_s": 2.5, "lifetime_ps": 340, "percent_of_heat": 3.3}, {"branch": 1, "at": "q = (1/17, 1/17, 1/17)", "equivalent_wavevectors": 8, "frequency_cm-1": 14, "speed_km_per_s": 2.5, "lifetime_ps": 340, "percent_of_heat": 3.3}, {"branch": 3, "at": "q = (2/17, 0, 0)", "equivalent_wavevectors": 6, "frequency_cm-1": 34, "speed_km_per_s": 4.9, "lifetime_ps": 110, "percent_of_heat": 3.0}, {"branch": 3, "at": "q = (3/17, 1/17, 1/17)", "equivalent_wavevectors": 24, "frequency_cm-1": 58, "speed_km_per_s": 5.0, "lifetime_ps": 31, "percent_of_heat": 2.7}, {"branch": 3, "at": "q = (2/17, 2/17, 0)", "equivalent_wavevectors": 12, "frequency_cm-1": 51, "speed_km_per_s": 5.1, "lifetime_ps": 35, "percent_of_heat": 1.8}, {"branch": 3, "at": "q = (4/17, 2/17, 0)", "equivalent_wavevectors": 24, "frequency_cm-1": 77, "speed_km_per_s": 4.7, "lifetime_ps": 24, "percent_of_heat": 1.7}, {"branch": 1, "at": "q = (2/17, 0, 0)", "equivalent_wavevectors": 6, "frequency_cm-1": 20, "speed_km_per_s": 2.9, "lifetime_ps": 180, "percent_of_heat": 1.7}], "heat_capacity_weighted_anharmonic_linewidth_percent_of_frequency": 0.74, "cubic_forces_at_classical_thermal_displacements_percent_of_harmonic": 19, "four_phonon_percent_of_heat_carrying_phonons_scattering": 7, "tunnelling_percent_of_conductivity": 1}, "ground_state": {"method": "r²SCAN", "program": "dft", "energy_above_hull_meV_per_atom": 0, "magnetic_order": "none"}, "notes_on_the_results": {"notes": ["The conductivity would be 8% higher without four-phonon scattering, and 3% lower in the relaxation-time approximation.", "Our own correction for the longest sound waves, which phono3py's mesh samples poorly, gives 9% of the conductivity.", "By the fitted force constants, the lowest optical mode at Γ is 219 cm⁻¹, with 76% of its kinetic energy on Ge and 15% on Ir; and the lowest mode of the waves that double the cell, at L, is 96 cm⁻¹, moving the atoms mostly across the wavevector, with 75% of its kinetic energy on Ir and 20% on Ge. A mode can be low because its atoms are heavy, so these shares needn't show which atom is held most loosely.", "A separate calculation of its harmonic spectrum, by frozen waves, found no imaginary mode at its own wavevectors."]}, "run_times": {"this_property": ["Drawing of randomly displaced supercells: 1 s on 4 vCPUs (Intel Xeon).", "r²SCAN single point, 78 runs: from 13 s (18 atoms, 18 k-points) to 33 s (30 atoms, 18 k-points) on 4 vCPUs (AMD EPYC), summing to 29 min.", "r²SCAN single point, 4 runs (30 atoms): from 17 s (36 k-points) to 22 s (48 k-points) on 16 vCPUs (AMD EPYC), summing to 78 s.", "r²SCAN DFPT permittivity and Born charges with their ground state (3 atoms, 432 k-points, further k-points of its own for the field's response): 19 s on 4 vCPUs (AMD EPYC).", "phono3py and FourPhonon, phonon Boltzmann transport with three-phonon scattering and randomly sampled four-phonon processes, after a fit of force constants to given forces (3 atoms, 4,913 three-phonon q-points): 74 s on 16 vCPUs (AMD EPYC).", "Together these used 2.6 vCPU-hours."]}}